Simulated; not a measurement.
{"formula": "CsTlPdBr4", "space_group": "Pmmm", "property": "refractive index and optical absorption", "method": {"name": "r²SCAN+rVV10 by independent particles, moved to HSE06's gap, without excitons, local fields, phonons or spin–orbit coupling", "program": "dft", "known_error": "In our tests on 54 crystals with direct gaps over 1.2 eV, it missed the refractive index measured below the gap by 3% on average, while Abbe numbers were about a quarter too high, and absorption near the edge was often only half the measured."}, "notes": ["If p, d or f levels of Tl form a band edge, spin–orbit coupling mixes them, which can brighten a weak or forbidden transition, though not one that parity forbids, and can shrink the spread between polarisations.", "The onsets share the error of HSE06's gap. In our tests on nine compounds of Pd, Pt or Ir without moments, none an oxide, fluoride or chloride, HSE06 missed the measured gap by 0.3 eV on average, either way.", "In our tests on five halides of Tl or Pb, HSE06's gap with the coupling was 0.4 to 1.0 eV narrower than the measured one.", "Coordinates of k are in the reciprocal axes of the conventional cell.", "The remaining notes are on the crystal's structure and ground state.", "In our tests on compounds of Rh, Ir, Pd, Pt or Au with oxygen or a halogen, the gap in r²SCAN+rVV10 was typically 30 to 50% narrower than HSE06's, which may itself be too wide."], "structure": {"cell": {"a": 4.473, "b": 7.353, "c": 7.883}, "sites": [["Cs", "1a", 0, 0, 0], ["Tl", "1g", 0, 0.5, 0.5], ["Pd", "1d", 0.5, 0, 0.5], ["Br", "4v", 0.5, 0.2386, 0.282]], "relaxed_in": "r²SCAN+rVV10", "starting_structure": "a calculated one from the Open Quantum Materials Database"}, "values": {"refractive_index_at_long_wavelengths": 1.94, "electronic_permittivity": 3.75, "refractive_index_at_589_nm": 2.02, "refractive_index_at_589_nm_by_polarisation": {"along a": 1.84, "along b": 2.13, "along c": 2.07}, "birefringence_at_long_wavelengths": 0.225, "birefringence_at_589_nm": 0.291, "abbe_number": null, "onset_of_direct_absorption_at_1_per_μm_eV": 3.36, "onset_above_band_gap_eV": 1.06, "onset_of_direct_absorption_at_10_per_μm_eV": 3.61, "direct_absorption_at_589_nm_per_μm": 0, "efficiency_of_an_ideal_solar_cell_0.5_μm_thick_by_direct_absorption_percent": 3.0}, "ground_state": {"method": "r²SCAN+rVV10", "program": "dft", "energy_above_hull_meV_per_atom": 36, "magnetic_order": "none"}, "notes_on_the_results": {"notes": ["Every transition is moved up by 0.93 eV, which makes the least direct gap 2.35 eV, as in HSE06. The band gap in HSE06 is 2.30 eV, and without phonons nothing is absorbed between the two.", "The transition across r²SCAN+rVV10's least direct gap, at a point near k = (0.19, 0.5, 0.5), is forbidden or nearly so: its Kane energy 2|p|²/m is under 0.01 eV. The first transition at that point whose mean Kane energy is 1 eV or more lies 2.22 eV higher.", "Direct absorption that is under 1 per μm, but can still matter in a thick piece, begins at the least direct gap of 2.35 eV.", "Some polarisation reaches 1 per μm at 3.11 eV, and at 5.16 eV all of them do, a spread of 2.05 eV. By axis, it is first reached at 5.16 eV along a, 3.41 eV along b and 3.11 eV along c.", "Up to 9 eV, the mean ε₂, smoothed by 0.1 eV, has peaks of 2.2 at 3.9 eV, 3.0 at 4.8 eV and 4.9 at 6.9 eV.", "The mean index rises by 0.0727 from 656 to 486 nm, for an Abbe number of 14.0, which doesn't count, since the crystal absorbs at or near those wavelengths.", "Sunlight (AM1.5G) offers 8.9 mA/cm² above the band gap of 2.30 eV, of which a film 500 nm thick on a mirror, with no reflection at its front, absorbs 1.7. With only the radiative loss of a perfect absorber with that gap, a film's efficiency would be 3.0%."]}, "run_times": {"this_property": ["HSE06 single point with band energies (7 atoms, 72 k-points, bands at 6 k-points): 23 s on 16 vCPUs (Intel Xeon).", "r²SCAN+rVV10 single point with independent-particle optics (7 atoms, 60 k-points, 30-point k-mesh for the optics, 84 bands, k·p interpolation between the k-points): 33 s on 4 vCPUs (Intel Xeon).", "r²SCAN+rVV10 single point with independent-particle optics (7 atoms, 60 k-points, 1 k-point for the optics, 18 empty bands): 16 s on 4 vCPUs (Intel Xeon).", "Together these used 9.4 vCPU-minutes."]}}